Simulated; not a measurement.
{"material": "Ca(111) on SrMoO₃(110) (cubic perovskite structure)", "family": "metal films on ceramics with which they would react", "design": {"metal": "Ca(111)", "substrate": "SrMoO3(110)"}, "interface": "Ca(111) on SrMoO₃(110) (cubic perovskite structure)", "metal_structure": "fcc", "model": "A clean film on a clean face, at 0 K. It is strained to a common cell with at least six of its atoms to a layer, and never to a smaller one or a multiple of that, even where the two lattices match, so it usually meets the face at many different sites. The work of adhesion is the work to part them, or twice the metal's surface energy if that is less. The contact angle follows from it by the Young–Dupré equation.", "method": "r²SCAN+rVV10 with PAW at 450 eV, in the DFT code. The learned potential PET-MAD searched for the face's reconstruction and the film's placing, and DFT relaxed the lowest that it found, with the ceramic's lower half held and the film's outer layers rigid. There is no dipole correction. Each material's crystal and surface energy, and an insulator's band edges, were calculated once beforehand, and aren't among this design's timed runs.", "check_against_measurements": {"summary": "This method failed its check. On 45 pairs that would react, changes in the work of adhesion were 1.3 J/m² from those of liquid drops, mostly read at second hand, where 0.45 was allowed and predicting none gives 0.94. Under half of the large changes had the right sign. The drops' works were divided by 0.78, for temperature. A real drop lies on the products of its reaction, while this film lies on the unreacted crystal. The angle was not scored, and the height and any barrier are unchecked.", "properties": {}}, "warnings": ["This face is polar, so half of its outermost plane was moved to the slab's other side. A real one may be compensated otherwise."], "caution": "Some of these results are doubtful; see the notes after them.", "work_of_adhesion_J_per_m2": 1.12, "work_to_part_J_per_m2": 1.82, "work_to_part_before_sides_relax_J_per_m2": 3.24, "work_to_part_by_PET_MAD_J_per_m2": 1.58, "given_back_as_sides_relax_J_per_m2": {"film": 0.41, "ceramic": 1.01}, "contact_angle_degrees": 0, "metal_surface_energy_J_per_m2": 0.56, "ceramic_surface_energy_mean_of_both_faces_J_per_m2": 1.74, "first_layer_above_highest_ceramic_atom_angstrom": 1.16, "first_layer_to_nearest_ceramic_atom": {"Ca–O": {"least_angstrom": 2.18, "mean_angstrom": 2.29, "film_atoms": 10, "film_atoms_near_the_least": 10, "near_means_within_angstrom": 0.35}, "Ca–Mo": {"least_angstrom": 2.98, "mean_angstrom": 3.34, "film_atoms": 10, "film_atoms_near_the_least": 6, "near_means_within_angstrom": 0.35}, "Ca–Sr": {"least_angstrom": 3.45, "mean_angstrom": 3.59, "film_atoms": 10, "film_atoms_near_the_least": 10, "near_means_within_angstrom": 0.35}}, "in_the_top_angstrom_of_a_cell_of_the_bare_face": "1 O", "area_angstrom2": 133.1, "film_principal_strains": [0.0096, -0.0108], "angle_as_laid_between_film_shortest_in_plane_bond_and_face_shortest_repeat_degrees": 25.2, "k_mesh": [4, 2, 1], "crystals": ["SrMoO₃ is indexed in Pm-3m, with a = 3.961 Å, as DFT relaxed it. It started from the Materials Project's entry mp-18747, which PET-MAD relaxed first."], "structure_relaxed_by_PET_MAD": {"cell_angstrom": [[-5.602, 3.961, 0.0], [-11.203, -15.844, 0.0], [0.0, 0.0, 30.087]], "elements": ["O", "O", "O", "O", "O", "O", "Mo", "Mo", "Mo", "Mo", "Mo", "Mo", "O", "O", "O", "O", "O", "O", "Sr", "Sr", "Sr", "Sr", "Sr", "Sr", "O", "O", "O", "O", "O", "O", "O", "O", "O", "O", "O", "O", "Mo", "Mo", "Mo", "Mo", "Mo", "Mo", "O", "O", "O", "O", "O", "O", "Sr", "Sr", "Sr", "Sr", "Sr", "Sr", "O", "O", "O", "O", "O", "O", "O", "O", "O", "O", "O", "O", "Sr", "Sr", "Sr", "Sr", "Sr", "Sr", "Mo", "Mo", "Mo", "Mo", "Mo", "Mo", "O", "O", "O", "O", "O", "O", "O", "O", "O", "O", "O", "O", "Ca", "Ca", "Ca", "Ca", "Ca", "Ca", "Ca", "Ca", "Ca", "Ca", "Ca", "Ca", "Ca", "Ca", "Ca", "Ca", "Ca", "Ca", "Ca", "Ca", "Ca", "Ca", "Ca", "Ca", "Ca", "Ca", "Ca", "Ca", "Ca", "Ca", "Ca", "Ca", "Ca", "Ca", "Ca", "Ca", "Ca", "Ca", "Ca", "Ca"], "positions_angstrom": [[-15.178, -11.882, 5.5], [-9.576, -7.921, 5.5], [-9.576, -11.882, 5.5], [-9.576, -3.96, 5.5], [-3.975, 0.001, 5.5], [-3.975, -3.96, 5.5], [-11.047, -11.88, 6.559], [-11.047, -3.958, 6.559], [-11.047, -7.919, 6.559], [-5.446, -3.958, 6.559], [-16.649, -11.88, 6.559], [-5.446, 0.002, 6.559], [-11.226, -9.902, 6.553], [-5.625, -5.941, 6.553], [-11.226, -5.941, 6.553], [-5.625, -1.98, 6.553], [-11.226, -13.862, 6.553], [-5.625, 1.981, 6.553], [-13.92, -9.901, 6.534], [-8.319, -5.94, 6.534], [-8.319, -9.901, 6.534], [-8.319, -1.979, 6.534], [-13.92, -13.862, 6.534], [-2.717, -1.979, 6.534], [-15.642, -11.884, 8.249], [-10.04, -7.923, 8.249], [-10.04, -11.884, 8.249], [-10.04, -3.962, 8.249], [-4.439, -0.001, 8.249], [-4.439, -3.962, 8.249], [-12.757, -11.882, 7.737], [-7.156, -7.921, 7.737], [-12.757, -7.921, 7.737], [-7.156, -3.96, 7.737], [-1.554, 0.001, 7.737], [-7.156, 0.001, 7.737], [-14.004, -11.883, 9.346], [-8.402, -7.922, 9.346], [-8.402, -11.883, 9.346], [-8.402, -3.961, 9.346], [-2.801, -0.0, 9.346], [-2.801, -3.961, 9.346], [-14.004, -9.902, 9.346], [-8.402, -5.942, 9.346], [-8.402, -9.902, 9.346], [-8.402, -1.981, 9.346], [-2.801, 1.98, 9.346], [-2.801, -1.981, 9.346], [-11.203, -9.902, 9.346], [-5.602, -5.942, 9.346], [-11.203, -5.942, 9.346], [-5.602, -1.981, 9.346], [-11.203, -13.863, 9.346], [-5.602, 1.98, 9.346], [-12.438, -11.892, 10.652], [-6.808, -7.927, 10.635], [-12.475, -7.926, 10.65], [-6.861, -3.975, 10.654], [-1.233, -0.003, 10.654], [-6.811, -0.009, 10.613], [-15.222, -11.881, 10.934], [-9.635, -7.909, 10.947], [-9.623, -11.864, 10.94], [-9.596, -3.954, 10.925], [-3.995, -0.002, 10.916], [-4.022, -3.95, 10.945], [-13.918, -9.92, 11.963], [-8.28, -6.003, 11.996], [-8.309, -9.833, 11.988], [-8.288, -1.903, 11.998], [-2.653, 1.988, 11.956], [-2.664, -2.013, 11.978], [-11.121, -11.866, 12.257], [-5.458, -7.895, 12.243], [-11.203, -7.871, 12.176], [-5.578, -3.957, 12.17], [0.084, -0.014, 12.246], [-5.487, -0.01, 12.201], [-11.209, -9.867, 12.22], [-5.511, -5.915, 12.233], [-11.115, -5.925, 12.264], [-5.533, -1.996, 12.21], [-11.153, -13.862, 12.255], [-5.528, 1.968, 12.227], [-12.677, -11.873, 13.62], [-7.025, -7.855, 13.508], [-12.714, -7.794, 13.641], [-7.071, -3.96, 13.64], [-1.477, -0.06, 13.625], [-7.062, -0.053, 13.47], [-11.598, 2.021, 14.562], [-6.065, 1.775, 14.541], [-14.322, 0.014, 15.061], [-11.602, -2.005, 14.591], [-17.134, -5.746, 14.543], [-11.71, -5.75, 14.608], [-19.878, -7.927, 15.11], [-14.368, -7.866, 15.092], [-19.854, -11.899, 15.113], [-17.142, -9.912, 14.585], [-8.518, -0.482, 17.533], [-10.229, 3.01, 18.265], [-10.662, -3.752, 18.217], [-12.348, -0.184, 18.244], [-12.746, -6.948, 18.297], [-14.506, -3.483, 17.418], [-15.08, -10.045, 18.242], [-16.799, -6.597, 18.164], [-17.346, -13.182, 18.18], [-19.032, -9.745, 18.267], [-10.221, 0.709, 21.384], [-6.3, 0.312, 21.384], [-12.462, -2.46, 21.384], [-8.541, -2.856, 21.384], [-14.702, -5.629, 21.384], [-10.781, -6.025, 21.384], [-16.943, -8.798, 21.384], [-13.022, -9.194, 21.384], [-19.184, -11.966, 21.384], [-15.263, -12.362, 21.384], [-12.088, 2.029, 24.587], [-8.167, 1.633, 24.587], [-14.329, -1.14, 24.587], [-10.408, -1.536, 24.587], [-16.57, -4.309, 24.587], [-12.648, -4.705, 24.587], [-18.81, -7.477, 24.587], [-14.889, -7.873, 24.587], [-21.051, -10.646, 24.587], [-17.13, -11.042, 24.587]]}, "structure_relaxed_by_DFT": {"cell_angstrom": [[-5.602, 3.961, 0.0], [-11.203, -15.844, 0.0], [0.0, 0.0, 30.087]], "elements": ["O", "O", "O", "O", "O", "O", "Mo", "Mo", "Mo", "Mo", "Mo", "Mo", "O", "O", "O", "O", "O", "O", "Sr", "Sr", "Sr", "Sr", "Sr", "Sr", "O", "O", "O", "O", "O", "O", "O", "O", "O", "O", "O", "O", "Mo", "Mo", "Mo", "Mo", "Mo", "Mo", "O", "O", "O", "O", "O", "O", "Sr", "Sr", "Sr", "Sr", "Sr", "Sr", "O", "O", "O", "O", "O", "O", "O", "O", "O", "O", "O", "O", "Sr", "Sr", "Sr", "Sr", "Sr", "Sr", "Mo", "Mo", "Mo", "Mo", "Mo", "Mo", "O", "O", "O", "O", "O", "O", "O", "O", "O", "O", "O", "O", "Ca", "Ca", "Ca", "Ca", "Ca", "Ca", "Ca", "Ca", "Ca", "Ca", "Ca", "Ca", "Ca", "Ca", "Ca", "Ca", "Ca", "Ca", "Ca", "Ca", "Ca", "Ca", "Ca", "Ca", "Ca", "Ca", "Ca", "Ca", "Ca", "Ca", "Ca", "Ca", "Ca", "Ca", "Ca", "Ca", "Ca", "Ca", "Ca", "Ca"], "positions_angstrom": [[-15.178, -11.882, 5.5], [-9.576, -7.921, 5.5], [-9.576, -11.882, 5.5], [-9.576, -3.96, 5.5], [-3.975, 0.001, 5.5], [-3.975, -3.96, 5.5], [-11.047, -11.88, 6.559], [-11.047, -3.958, 6.559], [-11.047, -7.919, 6.559], [-5.446, -3.958, 6.559], [-16.649, -11.88, 6.559], [-5.446, 0.002, 6.559], [-11.226, -9.902, 6.553], [-5.625, -5.941, 6.553], [-11.226, -5.941, 6.553], [-5.625, -1.98, 6.553], [-11.226, -13.862, 6.553], [-5.625, 1.981, 6.553], [-13.92, -9.901, 6.534], [-8.319, -5.94, 6.534], [-8.319, -9.901, 6.534], [-8.319, -1.979, 6.534], [-13.92, -13.862, 6.534], [-2.717, -1.979, 6.534], [-15.642, -11.884, 8.249], [-10.04, -7.923, 8.249], [-10.04, -11.884, 8.249], [-10.04, -3.962, 8.249], [-4.439, -0.001, 8.249], [-4.439, -3.962, 8.249], [-12.757, -11.882, 7.737], [-7.156, -7.921, 7.737], [-12.757, -7.921, 7.737], [-7.156, -3.96, 7.737], [-1.554, 0.001, 7.737], [-7.156, 0.001, 7.737], [-14.004, -11.883, 9.346], [-8.402, -7.922, 9.346], [-8.402, -11.883, 9.346], [-8.402, -3.961, 9.346], [-2.801, 0.0, 9.346], [-2.801, -3.961, 9.346], [-14.004, -9.902, 9.346], [-8.402, -5.942, 9.346], [-8.402, -9.902, 9.346], [-8.402, -1.981, 9.346], [-2.801, 1.98, 9.346], [-2.801, -1.981, 9.346], [-11.203, -9.902, 9.346], [-5.602, -5.942, 9.346], [-11.203, -5.942, 9.346], [-5.602, -1.981, 9.346], [-11.203, -13.863, 9.346], [-5.602, 1.98, 9.346], [-12.46, -11.89, 10.612], [-6.841, -7.928, 10.588], [-12.479, -7.918, 10.631], [-6.875, -3.962, 10.643], [-1.263, -0.01, 10.629], [-6.832, 0.0, 10.59], [-15.22, -11.884, 10.917], [-9.601, -7.911, 10.935], [-9.625, -11.877, 10.929], [-9.598, -3.959, 10.932], [-3.998, -0.007, 10.919], [-3.967, -3.967, 10.946], [-13.882, -9.911, 11.982], [-8.245, -5.98, 12.015], [-8.287, -9.875, 11.997], [-8.225, -1.953, 12.026], [-2.645, 1.987, 11.978], [-2.614, -1.987, 11.991], [-11.061, -11.87, 12.248], [-5.392, -7.906, 12.262], [-11.106, -7.869, 12.159], [-5.464, -3.974, 12.147], [0.165, -0.019, 12.245], [-5.406, -0.032, 12.234], [-11.143, -9.869, 12.199], [-5.434, -5.917, 12.229], [-11.026, -5.936, 12.274], [-5.436, -2.02, 12.203], [-11.112, -13.873, 12.247], [-5.458, 1.968, 12.255], [-12.594, -11.881, 13.588], [-6.869, -7.863, 13.513], [-12.668, -7.793, 13.609], [-7.065, -3.972, 13.577], [-1.374, -0.093, 13.631], [-6.843, -0.101, 13.527], [-11.418, 1.888, 14.562], [-5.928, 1.789, 14.567], [-14.249, 0.0, 15.079], [-11.506, -1.953, 14.573], [-16.98, -5.708, 14.514], [-11.615, -5.815, 14.6], [-19.731, -7.917, 15.162], [-14.258, -7.89, 15.137], [-19.728, -11.918, 15.18], [-17.035, -9.93, 14.565], [-8.505, -0.424, 17.279], [-10.231, 2.996, 18.29], [-10.658, -3.729, 18.221], [-12.345, -0.177, 18.244], [-12.768, -6.916, 18.327], [-14.514, -3.484, 17.288], [-15.137, -10.033, 18.249], [-16.846, -6.572, 18.17], [-17.323, -13.212, 18.218], [-19.037, -9.762, 18.296], [-10.234, 0.714, 21.385], [-6.313, 0.318, 21.385], [-12.475, -2.455, 21.385], [-8.554, -2.851, 21.385], [-14.716, -5.623, 21.385], [-10.794, -6.019, 21.385], [-16.956, -8.792, 21.385], [-13.035, -9.188, 21.385], [-19.197, -11.961, 21.385], [-15.276, -12.357, 21.385], [-12.102, 2.034, 24.588], [-8.18, 1.638, 24.588], [-14.342, -1.134, 24.588], [-10.421, -1.53, 24.588], [-16.583, -4.303, 24.588], [-12.662, -4.699, 24.588], [-18.823, -7.472, 24.588], [-14.902, -7.868, 24.588], [-21.064, -10.64, 24.588], [-17.143, -11.037, 24.588]]}, "work_of_adhesion_is_capped": "The calculated work to part is larger than the metal's own work of cohesion, so the work of adhesion is the latter. The work to part is the interface's, and a margin of under about 0.1 J/m² doesn't settle which would break first.", "notes_on_the_results": {"known_limit": "There is no Hubbard U, and no spin unless the metal is a magnet, so the oxide's metal ions at the cut face may be poorly described. ", "warnings": ["The first layer's atoms have moved sideways against one another by 1.3 Å in rms, so that layer has turned or rearranged under the rest of the film, and the results are for that structure. In PET-MAD this placing takes 1.58 J/m² to part, against a median of 1.58 for all 16.", "The ceramic's top, from which the height is taken, is at its highest O, and 0.44 Å above the bare face's. Of the atoms in its outer 1 Å, 9 of 12 O have risen by 0.11 to 0.44 Å and 4 of 4 Mo have risen by 0.10 to 0.13 Å. The rest have kept their heights within 0.1 Å.", "By PET-MAD's energies of known phases, these two would react, by 0.82 eV an atom. This is their contact before any new phase has grown."]}, "run_times": ["search of a film's placings with PET-MAD (130 atoms): 158 s on 16 vCPUs (Intel Xeon).", "r²SCAN+rVV10 relaxation of a slab, 6 runs (40 to 130 atoms): 57 to 1,887 s each on 16 vCPUs (AMD EPYC, Intel Xeon)."]}